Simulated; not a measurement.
{"formula": "SnGeOF2", "space_group": "C2/m", "property": "orbital make-up of the electronic states", "method": {"name": "r²SCAN+rVV10, with Löwdin's projections of the states", "program": "our DFT code", "known_error": "In our tests on 61 crystals, our DFT code and VASP agreed within 0.05 eV on a centre and 1 point on a share nine times in ten, but another choice of orbitals often changes a share by 10 to 60% of itself, and typically moves a centre by 0.1 eV, or by 0.3 for an early metal's d and 0.7 for a metal's p."}, "notes": ["Our DFT code projects the states on free atoms' orbitals, made orthogonal by Löwdin's method, and our own script averages over energy, so counts and shares are approximate.", "A shell's centre is the mean energy of the middle 80% of its filled states, over all its element's atoms, and its marks are the means around their 10% and 90% points. Its count includes its share of the bonds, so a formally empty shell has one too.", "What a shell has below the lowest energy that is counted, as in the 2s bands of N, O and F, is left out, so its count can be short.", "Energies are from the valence-band top, and states are counted down to −12 eV, or −17 for Sn 5s and Ge 4s. A shell may have gaps between its marks, so its centre is a mean and needn't be a level. Weight in a distant band can pull a mark far out, and the centre too.", "The shares of the highest filled and the lowest empty state are means over any states that are degenerate with them. Those within 0.3 eV can differ, since a flatter band nearby can outweigh that state.", "The rest of the states lies in shells that aren't named, such as most elements' outer s, or in no orbital, as between the atoms.", "These states are calculated without spin–orbit coupling, which would split Sn 5p.", "The remaining notes are on the crystal's structure and ground state.", "The gap in r²SCAN+rVV10 is typically 20 to 30% too narrow, by our tests."], "values": {"filled_shells": {"Sn 5s": {"electrons_per_atom": 1.6, "centre_eV": -3.96, "lower_mark_eV": -8.0, "upper_mark_eV": -0.5}, "Sn 5p": {"electrons_per_atom": 1.1, "centre_eV": -3.18, "lower_mark_eV": -6.4, "upper_mark_eV": -0.6}, "Ge 4s": {"electrons_per_atom": 1.5, "centre_eV": -4.63, "lower_mark_eV": -9.0, "upper_mark_eV": -0.5}, "Ge 4p": {"electrons_per_atom": 1.2, "centre_eV": -3.58, "lower_mark_eV": -6.6, "upper_mark_eV": -0.6}, "O 2p": {"electrons_per_atom": 5.0, "centre_eV": -3.86, "lower_mark_eV": -7.5, "upper_mark_eV": -1.5}, "F 2p": {"electrons_per_atom": 5.6, "centre_eV": -5.01, "lower_mark_eV": -7.4, "upper_mark_eV": -3.3}}, "shares_within_0.3_eV_of_the_valence_band_top_percent": {"Ge 4s": 23, "Sn 5s": 22, "O 2p": 18, "Ge 4p": 13, "Sn 5p": 12, "F 2p": 10, "the rest": 1}, "shares_within_0.3_eV_of_the_conduction_band_bottom_percent": {"Sn 5p": 51, "Ge 4p": 27, "F 2p": 5, "O 2p": 3, "Ge 4s": 2, "Sn 5s": 1, "the rest": 12}, "shares_of_the_highest_filled_state_percent": {"Sn 5s": 26, "Ge 4s": 22, "O 2p": 16, "Sn 5p": 14, "Ge 4p": 11, "F 2p": 10, "the rest": 1}, "shares_of_the_lowest_empty_state_percent": {"Sn 5p": 50, "Ge 4p": 27, "F 2p": 7, "O 2p": 3, "the rest": 13}}, "structure": {"cell": {"a": 8.972, "b": 7.93, "c": 4.856, "beta": 99.46}, "sites": [["Sn", "4g", 0, 0.2106, 0], ["Ge", "4i", 0.2717, 0, 0.5016], ["O", "4i", 0.1117, 0, 0.2104], ["F", "8j", 0.1771, 0.1693, 0.6989]], "relaxed_in": "r²SCAN+rVV10", "starting_structure": "a calculated one, made by putting other elements into a structure from the Materials Project or the Crystallography Open Database and relaxing it with the learned potential PET-OMat"}, "ground_state": {"method": "r²SCAN+rVV10", "program": "our DFT code", "energy_above_hull_meV_per_atom": 82, "magnetic_order": "none"}, "run_times": {"this_property": ["Our DFT code, r²SCAN+rVV10 single point with density of states (10 atoms, 150 k-points, 1,200-point k-mesh for the density of states): 21 s on 16 vCPUs (AMD EPYC)."]}}